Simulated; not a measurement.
{"formula": "PtAs2", "space_group": "Pa-3", "property": "the bulk modulus, at the volume where the RPA's energy is least", "method": {"name": "the RPA on the bulk modulus, starting from the crystal as relaxed in r²SCAN", "program": "VASP 6.6.1; our DFT code", "by_quantity": ["bulk modulus: RPA"], "in_general": "Exact exchange plus correlation in the random-phase approximation (RPA), on r²SCAN's orbitals, at five volumes, without vibrations. The ground state's own method gives the curve's shape. Against measurements listed by Goldzak et al. (2022) and Levämäki et al. (2014), it missed on average by 2% for seven simple insulators, 4% for ten nonmagnetic transition metals and 7% for five soft metals. r²SCAN missed by 3, 8 and 6%. VASP gives the exchange and correlation energies, or our DFT code for a soft metal, and in a check the other repeats them. Our own scripts choose the cells, combine and extrapolate the runs, and fit the curve.", "caveats": ["The error is judged from the energies' scatter and their changes with the settings, and from the error of the volume, on which a modulus depends steeply. It leaves out the RPA's own error."]}, "notes": ["The error is judged from the energies' scatter and their changes with the settings, and from the error of the volume, on which a modulus depends steeply. It leaves out the RPA's own error. The calculations went as far as 64 k-points."], "caution": "Some of these results are doubtful; see the notes after them.", "values": {"bulk_modulus_by_the_RPA_in_GPa": 163}, "structure": {"cell": {"a": 6.009}, "sites": [["Pt", "4a", 0, 0, 0], ["As", "8c", 0.384, 0.384, 0.384]], "relaxed_in": "r²SCAN", "starting_structure": "a measured one from the Crystallography Open Database"}, "notes_on_the_results": {"notes": ["VASP calculated the energy by the RPA, with exact exchange, on r²SCAN's orbitals, at 14.81, 15.57, 16.36, 17.20 and 18.09 Å³ per atom. At each volume, r²SCAN relaxed the atoms.", "Bulk modulus by the RPA: 163 ± 18 GPa, at zero pressure and without vibrations. That is at 18.02 Å³ per atom, where its energy is least.", "From the same cells r²SCAN gives 152 GPa, at its own 18.09 Å³ per atom. The two methods' own moduli differ by no more than the error, so this doesn't settle which is the larger.", "At those volumes the RPA's energy lies 434, 224, 99, 20 and 0 meV per atom above the lowest of them, and r²SCAN's figures are 422, 225, 95, 23 and 0.", "r²SCAN's curve is scaled and tilted to fit the RPA's energies, which scatter about it by 4.5 meV per atom. The symmetry is kept, so nothing here tests whether the crystal is stable.", "The correlation of the outer core of arsenic is left out. In our earlier tests, on PBE's orbitals, that left the volume too large by 0.7% in AlP, 1.1% in AlN and 2.5% in AlAs, and the error allows for it."], "on_the_method": {"caveats": ["The correlation of the outer core of arsenic is left out. In our earlier tests, on PBE's orbitals, that left the volume too large by 0.7% in AlP, 1.1% in AlN and 2.5% in AlAs, and the error allows for it."], "uncertainty_of_the_calculation": {"bulk modulus": "17 GPa"}}}, "run_times": {"this_calculation": ["Our DFT code, r²SCAN relaxation in a fixed cell, 8 runs (12 atoms, 250 k-points): from 7 s (2 steps) to 22 s (3 steps) on 16 vCPUs, summing to 1.7 min."]}}